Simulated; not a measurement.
{"formula": "Fe4O4(AsO4)3", "space_group": "P-43m", "property": "lattice thermal conductivity", "of": {"temperature_K": 300}, "method": {"name": "harmonic phonons by finite displacements in r²SCAN+U", "program": "Our DFT code for the forces and phonopy 4.13 for the interpolation, with our own scripts for the force constants and sums", "known_error": "In our tests of r²SCAN, 11 of 136 crystals with a measured structure had an imaginary mode, and in 7 crystals whose lowest mode was at 20i to 73i cm⁻¹, VASP's lay within 9 cm⁻¹ of it."}, "notes": ["The remaining notes are on the crystal's structure and ground state.", "In our tests on oxides, the gap in r²SCAN with a U missed measured ones by 0.5 eV on average, and was about as often too wide as too narrow.", "r²SCAN+U can choose the wrong magnetic order, or give one to a crystal that really has none."], "caution": "Some of these results are doubtful; see the notes after them.", "values": {"conductivity_W_per_m_K": null}, "structure": {"cell": {"a": 7.781}, "sites": [["Fe", "4e", 0.3634, 0.3634, 0.3634], ["As", "3c", 0, 0.5, 0.5], ["O", "4e", 0.6137, 0.6137, 0.6137], ["O", "12i", 0.3736, 0.3736, 0.1232]], "relaxed_in": "r²SCAN+U (U = 2.5 eV on Fe)", "starting_structure": "a calculated one from the Alexandria database"}, "ground_state": {"method": "r²SCAN+U", "program": "our DFT code", "energy_above_hull_meV_per_atom": 208, "magnetic_order": "antiferromagnetic"}, "notes_on_the_results": {"notes": ["No conductivity was calculated, since the Boltzmann equation needs every phonon to be real.", "There are imaginary modes at 4 of the 4 wavevectors that were calculated. The lowest calculated mode is 226i cm⁻¹ at Γ. It has 73% of its kinetic energy on O and 22% on Fe. O moves furthest. So the crystal would distort at 0 K, unless zero-point motion prevents it. Heat can make such a structure stable, which harmonic phonons can't show."]}, "run_times": {"this_property": ["Our DFT code, r²SCAN+U single point, 35 runs (spin-polarised): from 41 s (46 atoms, 4×4×4 k-mesh) to 7.0 min (92 atoms, 32 k-points) on 16 vCPUs, summing to 2.2 h.", "Our DFT code, PBEsol+U single point (46 atoms, 2×2×2 k-mesh, spin-polarised): 9 s on 4 vCPUs (AMD EPYC).", "Our DFT code, PBEsol+U single point (46 atoms, 4×4×4 k-mesh, spin-polarised): 14 s on 16 vCPUs (AMD EPYC).", "Our DFT code, PBEsol+U relaxation (46 atoms, 3×3×3 k-mesh, spin-polarised, 4 steps): 32 s on 16 vCPUs (Intel Xeon).", "Our DFT code, PBEsol+U single point with band energies, 2 runs (46 atoms, 4×4×4 k-mesh, spin-polarised): 61 s (bands at 21 k-points) and 91 s (bands at 22 k-points) on 16 vCPUs (Intel Xeon).", "Our DFT code, PBEsol+U DFPT permittivity and Born charges with their ground state (46 atoms, 4×4×4 k-mesh, further k-points of its own for the field's response, spin-polarised): 2.7 min on 16 vCPUs (Intel Xeon).", "phonopy, phonon spectrum and thermal properties from given force constants (23 atoms): 4 s on 4 vCPUs (Intel Xeon).", "phonopy, phonon density of states from given force constants (23 atoms): 2 s on 4 vCPUs (Intel Xeon).", "Together these used 36 vCPU-hours."]}}